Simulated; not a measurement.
{"formula": "La2Cu4Al5", "space_group": "Fmmm", "property": "Bader charges", "method": {"name": "r²SCAN, with Bader's analysis of the density", "program": "our DFT code", "known_error": "In our tests on over 100 crystals, our DFT code's and VASP's mean charges of an element differed by 0.01 e in the median, and by about 0.3 e at most, in perchlorates, where our DFT code's match a calculation with all the electrons."}, "notes": ["Sites are numbered by element in the order of the structure's list, and are given only where an element's atoms differ by 0.05 e or more.", "A Bader charge is not an oxidation state: in a salt it's usually smaller, and in an alloy it also counts how the atoms share the space.", "Our own script averages the atoms' charges, and gives any maximum of the density on a bond between two like atoms of a non-metal or metalloid to those atoms.", "Electrons between the atoms, as in an electride, count as an atom's unless the density has a maximum there."], "structure": {"cell": {"a": 5.362, "b": 9.707, "c": 15.712}, "sites": [["La", "8i", 0, 0, 0.368], ["Cu", "16m", 0, 0.1644, 0.129], ["Al", "4a", 0, 0, 0], ["Al", "8e", 0.25, 0.25, 0], ["Al", "8f", 0.25, 0.25, 0.25]], "relaxed_in": "r²SCAN", "starting_structure": "a calculated one from the Alexandria database"}, "values": {"mean_charges_e": {"La": 1.43, "Cu": -1.58, "Al": 0.7}, "charges_of_unlike_sites_e": {"Al1": 0.47, "Al2": 0.56, "Al3": 0.94}, "mean_basin_volumes_Å3": {"La": 22.9, "Cu": 22.2, "Al": 14.0}}, "ground_state": {"method": "r²SCAN", "program": "our DFT code", "energy_above_hull_meV_per_atom": 79, "magnetic_order": "none"}, "run_times": {"this_property": ["Our DFT code, r²SCAN single point with Bader charges (11 atoms, 500 k-points): 13 s on 16 vCPUs (AMD EPYC)."]}}